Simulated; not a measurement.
{"subject": "Diffusion of one Ti adatom on bare WC(0001), ending in W", "series": ["Adatoms on bare WC(0001), ending in W, in which the adatom changes", "Ti adatoms on bare faces of compounds and semiconductors, in which the substrate changes"], "substrate": "The cell has W₄₈C₃₆ and one adatom, in 10.07 × 10.07 Å at 120°, and is 24.0 Å high. The slab was cut from the bulk crystal, with 7 atomic layers, and W outermost on both sides. The lowest 3 are held at the bulk's places. Its lattice constants are r²SCAN+rVV10's. The clean slab was relaxed in each semilocal method, also from one random shake, which found nothing lower by over 0.02 eV.", "method": {"r²SCAN+rVV10": "Plane-wave PAW in the DFT code, with a cutoff of 450 eV (the middle of a smooth one), 3 × 3 k-points centred on Γ, Gaussian smearing of 0.15 eV extrapolated to zero, and a dipole correction. Spin is collinear, with a free moment. Each site and saddle is converged to 0.03 eV/Å on DFT's own forces, and each saddle's DFT curvature along its path is negative or nearly zero, unless a doubt says otherwise. Forces had an SCF tolerance of 1e-6 eV an atom, which is looser than the default. Each energy had the default, and the program's search for lower electronic states.", "rev-vdW-DF2": "Converged in the same way in the same cell, with a cutoff of 420 eV. r²SCAN+rVV10's points didn't give its barriers, so it had a search of its own, from those paths.", "RPBE": "Converged in the same way in the same cell, with a cutoff of 420 eV. r²SCAN+rVV10's points didn't give its barriers, so it had a search of its own, from those paths.", "search": "The learned potential PET-MAD-S v1.6.0 and then PET-OMAD-S v1.0.0, corrected to this case's 21 r²SCAN+rVV10 points, proposed the structures. From 6 unlike places it found 2 sites and traced 2 paths between sites. Exchange with the surface's atoms isn't covered. Every energy here is DFT's, but which sites a saddle joins, and the stability of each point in other directions, rest on that corrected potential.", "left_out": "The energies have no zero-point or thermal part, and no spin–orbit coupling. The cell is neutral, and the surface has no defects but those named."}, "known_errors": ["Against 87 measured barriers on flat faces, mostly of metals, r²SCAN+rVV10's median error is 26% (0.08 eV), more often too high than too low, which misses our mark of 20%. Between cases that share an adatom or a substrate and differ by over 0.1 eV, it has the right order in 169 of 186 pairs, with a mean error of 47% of the mean difference. The measurements have errors too, and those of different laboratories sometimes differ severalfold. Only 9 of them aren't on metals (Ge(001), Si(001), TiO2(110), graphene), and there the median error is 31% (0.09 eV), or 26% in PBEsol.", "Against 26 measured adsorption energies of metal atoms, nearly all on metals, r²SCAN+rVV10's median error is 26% (0.53 eV; always guessing the measured median gives 15%), and it binds too strongly in 21. That misses our mark of 10%.", "A harder search from other starts, begun on another potential, was made for 19 random cases of this sort (4 slower ones, on the less symmetric faces above all, had not ended, and may do worse). It changed 1 of 18 barriers by over 0.03 eV (+0.12 eV), and 3 more had a value in only one of the searches. Rearranged structures are only met by chance, and it met one over 0.1 eV below the usual search's lowest in 4 of those cases. In one its lowest site was 0.1 eV (3%) lower.", "Thicker or wider slabs of this sort weren't tried with an adatom."], "meanings": "An adsorption energy is from the clean slab and the free atom, and is negative where the atom binds. A barrier for hopping is the highest saddle on the lowest route that was found from the adatom's lowest site to a copy of it, less that site's energy. A structure counts as rearranged, and not as a site, if an atom of the slab has left its place, or if the adatom lies over 2 Å below where it would touch the slab from above (by covalent radii).", "energies_eV": {"barrier for hopping, in the easiest direction": {"r²SCAN+rVV10": 0.17, "rev-vdW-DF2": 0.123, "RPBE": 0.134}, "adsorption energy": {"r²SCAN+rVV10": -4.688, "rev-vdW-DF2": -4.82, "RPBE": -4.286}}, "agreement_between_methods": ["The barrier for hopping spans 0.047 eV among these 3 methods, or 33% of their mean size.", "The adsorption energy spans 0.534 eV among these 3 methods, or 12% of their mean size.", "They agree on the sign of each energy that more than one of them gives."], "rates_per_second": {"about": "At 25, 100, 250 and 400 °C, for crossing one copy of that saddle from the site that its barrier counts from, by transition-state theory with no tunnelling or recrossing. Every method takes r²SCAN+rVV10's prefactors, which treat the adatom alone, on a held slab, as a quantum harmonic oscillator. The prefactors haven't been checked against measurements, and an error of 0.1 eV in a barrier changes a rate 49-fold at 25 °C and 5.6-fold at 400 °C.", "hopping, in the easiest direction": {"prefactor": "2.3e12, 2.3e12, 2.3e12, 2.3e12 (from vibrations of 3.0, 3.0 and 7.6 THz at the site, and 4.0 and 7.4 THz across the saddle)", "note": "The barrier is under 3 kT from 250 °C in rev-vdW-DF2 and RPBE, and from 400 °C in r²SCAN+rVV10. The motion is then no longer by separate hops, and the rate is only a scale.", "r²SCAN+rVV10": "3.1e9, 1.2e10, 5.4e10, 1.2e11", "rev-vdW-DF2": "1.9e10, 5.1e10, 1.5e11, 2.8e11", "RPBE": "1.3e10, 3.6e10, 1.2e11, 2.3e11", "fastest_over_slowest": "6.2, 4.3, 2.8, 2.2"}}, "routes_in_r²SCAN+rVV10": {"barrier for hopping, in the easiest direction": "Routes of this height span the whole plane. On the corrected potential one of them has 2 moves, of 1.7 and 1.7 Å, and advances by (-2.5, 1.4) Å."}, "sites_and_saddles_in_r²SCAN+rVV10": {"lowest site": {"nearest_neighbours_A": "1 W at 2.66, 1 W at 2.67, 1 W at 2.68", "height_over_the_clean_slab's_outermost_atom_A": 2.05, "most_displaced_atom_of_the_slab": "W, by 0.03 Å", "adatom's_Bader_charge_e": 0.73, "adatom's_Hirshfeld_moment_muB": 1.63, "cell's_moment_muB": 1.98, "change_in_the_work_function_eV": -1.57, "atoms_around_the_adatom_A": "Ti 0.00 0.00 0.00; W 1.69 -0.01 -2.06; W -0.87 1.47 -2.05; W -0.87 -1.48 -2.05; C 0.82 1.45 -3.40; C 0.82 -1.47 -3.40; C -1.70 -0.01 -3.40; W 1.66 2.91 -2.04; W 1.66 -2.92 -2.04; W -3.38 -0.01 -2.04"}, "saddle of the hop": {"energy_over_the_lowest_site_eV": 0.17, "nearest_neighbours_A": "1 W at 2.57, 1 W at 2.58", "height_over_the_clean_slab's_outermost_atom_A": 2.08, "most_displaced_atom_of_the_slab": "W, by 0.05 Å", "adatom's_Bader_charge_e": 0.76, "adatom's_Hirshfeld_moment_muB": 1.7, "cell's_moment_muB": 2.14, "change_in_the_work_function_eV": -1.54, "adatom's_rough_share_of_the_motion_along_the_path": 0.96, "atoms_around_the_adatom_A": "Ti 0.00 0.00 0.00; W 0.03 1.49 -2.10; W 0.03 -1.50 -2.10; W -2.47 0.00 -2.05; W 2.53 0.00 -2.06; C -0.81 0.00 -3.44; C 1.73 1.45 -3.44; C 1.73 -1.46 -3.44"}, "other site 1": {"energy_over_the_lowest_site_eV": 0.053, "nearest_neighbours_A": "3 W at 2.67", "height_over_the_clean_slab's_outermost_atom_A": 2.07, "most_displaced_atom_of_the_slab": "W, by 0.02 Å", "adatom's_Bader_charge_e": 0.74, "adatom's_Hirshfeld_moment_muB": 1.69, "cell's_moment_muB": 2.33, "change_in_the_work_function_eV": -1.5, "atoms_around_the_adatom_A": "Ti 0.00 0.00 0.00; W -1.70 0.00 -2.06; W 0.85 -1.47 -2.06; W 0.85 1.47 -2.06; C 0.00 0.00 -3.42; W -1.67 -2.89 -2.06; W 3.34 0.00 -2.06; W -1.67 2.89 -2.06"}}, "in_the_other_searches": {"rev-vdW-DF2": {"lowest site": {"nearest_neighbours_A": "3 W at 2.66", "size_of_the_adatom's_moment_muB": 1.44}, "saddle of the easiest hop": {"nearest_neighbours_A": "2 W at 2.55", "size_of_the_adatom's_moment_muB": 1.24}}, "RPBE": {"lowest site": {"nearest_neighbours_A": "3 W at 2.69", "size_of_the_adatom's_moment_muB": 1.6}, "saddle of the easiest hop": {"nearest_neighbours_A": "2 W at 2.59", "size_of_the_adatom's_moment_muB": 1.44}}}, "clean_surface": {"work_function_eV": {"r²SCAN+rVV10": 5.18, "rev-vdW-DF2": 5.11, "RPBE": 4.81}, "top_layer's_d_band_centre_from_the_Fermi_level_eV": {"r²SCAN+rVV10": {"W": 0.45}}}, "free_atom": {"moment_muB": {"r²SCAN+rVV10": 4.0, "rev-vdW-DF2": 3.5, "RPBE": 3.7}, "note": "Each is that method's lowest state, while the real atom has 2 unpaired electrons (by ASE's table)."}, "run_times": ["r²SCAN+rVV10 relaxation of a clean slab (84 atoms): 477 s on 16 vCPUs (Intel Xeon).", "search for sites and paths on the learned potential PET-MAD-S v1.6.0 (85 atoms): 60 s on 8 vCPUs (Intel Xeon).", "r²SCAN+rVV10 single points that steer the search in the DFT code, 3 runs (85 atoms): 13 to 20 s each on one H100.", "search for sites and paths on the learned potential PET-OMAD-S v1.0.0, corrected to the DFT points so far, 6 runs (85 atoms): 69 to 129 s each on 8 vCPUs (Intel Xeon).", "r²SCAN+rVV10 points that settle a minimum, and its search for lower states, in the DFT code, 2 runs (85 atoms): 46 to 73 s each on one H100.", "r²SCAN+rVV10 points that settle a saddle, and its search for lower states, in the DFT code (85 atoms): 56 s on one H100.", "r²SCAN+rVV10 single point of a clean slab, with the search for lower states, in the DFT code (84 atoms): 567 s on 16 vCPUs (AMD EPYC).", "r²SCAN+rVV10 states of a free atom in the DFT code (1 atoms): 146 s on 8 vCPUs (AMD EPYC).", "r²SCAN+rVV10 single points for the adatom's vibrations in the DFT code, 2 runs (85 atoms): 34 s each on one H100.", "rev-vdW-DF2 relaxation of a clean slab, 2 runs (84 atoms): 36 to 369 s each on 16 vCPUs (AMD EPYC).", "rev-vdW-DF2 single point of a clean slab, with the search for lower states, in the DFT code (84 atoms): 295 s on 16 vCPUs (AMD EPYC).", "rev-vdW-DF2 states of a free atom in the DFT code (1 atoms): 72 s on 8 vCPUs (AMD EPYC).", "rev-vdW-DF2 points that settle a minimum, and its search for lower states, in the DFT code, 2 runs (85 atoms): 29 to 32 s each on one H100.", "rev-vdW-DF2 points that settle a saddle, and its search for lower states, in the DFT code (85 atoms): 47 s on one H100.", "rev-vdW-DF2 single points that steer the search in the DFT code, 2 runs (85 atoms): 12 to 18 s each on one H100.", "RPBE relaxation of a clean slab, 2 runs (84 atoms): 22 to 275 s each on 16 vCPUs (AMD EPYC).", "RPBE single point of a clean slab, with the search for lower states, in the DFT code (84 atoms): 259 s on 16 vCPUs (AMD EPYC).", "RPBE states of a free atom in the DFT code (1 atoms): 65 s on 8 vCPUs (AMD EPYC).", "RPBE points that settle a minimum, and its search for lower states, in the DFT code, 2 runs (85 atoms): 27 to 29 s each on one H100.", "RPBE points that settle a saddle, and its search for lower states, in the DFT code (85 atoms): 81 s on one H100.", "RPBE single points that steer the search in the DFT code, 2 runs (85 atoms): 14 to 16 s each on one H100."]}